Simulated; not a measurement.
{"material": "amorphous Si₇₅Ti₂₅ oxide", "family": "silicate glasses and oxynitrides", "design": {"base": "Si", "second": "Ti", "second_percent": 25, "third": null, "third_percent": 0, "fourth": null, "fourth_percent": 0, "nitrogen": 0}, "nominal_atomic_percent": {"O": 66.67, "Si": 25.0, "Ti": 8.33}, "method": "The learned potential PET-MAD-S 1.6 cooled 6 melts of about 100 atoms (starting temperature 3900 to 4300 K) at 85 to 95 K/ps, with its pressure corrected to DFT's, to 45% of their starting temperature, and then to 300 K in a few ps. r²SCAN+rVV10 then relaxed each glass's atoms and volume at 0 K. Springs kept the hot anions from pairing. So fast a quench leaves more disorder than a real glass has, and the composition may really crystallise or unmix. VASP then calculated the cells in r²SCAN+rVV10 at one k-point, without spin. A cell counts as relaxed if no force is over 0.15 eV/Å. A learned potential proposes how the ions follow a strain or a field, and directions in which it slides are pinned. That can leave one cell's modulus a fifth too high. The moduli are Voigt's averages, an upper bound. Neighbours are counted within 1.32 times the cation's usual distance to its three nearest anions, and their means are over the cations. The mean bond length averages each kind of bond's median. The formation energy is from the elements' crystals and molecules, whose runs had their own cutoff and k-meshes, with no correction. The electrons' responses are plain r²SCAN's. The spectrum is of independent electrons on a finer mesh, with the empty bands raised by HSE06's shift. Tauc's line is fitted where α is 30,000 to 200,000 per cm, and no gap is given where it ends well below the cells' lowest transitions. The index is at 633 nm, from ε∞ in a finite field, with that spectrum's dispersion.", "check_against_measurements": {"summary": "Against measurements on dense films and bulk glasses of oxides and oxynitrides, this method's mean error, and its root-mean-square error in a change, were: density 1% low and 5% (45 cases); Young's modulus 18% low and 21% (29 cases); index 1% high and 3% (34 cases); dielectric constant κ 3% low and 37% (76 cases); Tauc gap 13% low and 23% (31 cases, and 1 with no value). Over amorphous materials of all sorts, they were 1% high and 2% for 50 bond lengths, and 1% high and 13% for 53 coordination numbers. No formation energy or thermal conductivity was compared.", "properties": {"density": {"bar": "met", "least_change_taken_as_resolved": "12%"}, "Young's modulus": {"bar": "missed, with an error in a change of 21% (23% among films), against a bar of 11% and 64% for predicting no change", "least_change_taken_as_resolved": "26%"}, "refractive index": {"bar": "missed, with an error in a change of 4.1% among films, against a bar of 3.5% and 19% for predicting no change", "least_change_taken_as_resolved": "7%"}, "dielectric constant κ": {"bar": "missed, with an error in a change of 37% (45% among films), against a bar of 15% and 90% for predicting no change", "least_change_taken_as_resolved": "45%"}, "Tauc gap": {"bar": "missed, with an error in a change of 23%, against a bar of 9% and 39% for predicting no change", "least_change_taken_as_resolved": "26%"}, "mean bond length": {"bar": "missed, with an error in a change of 2.7% among films, against a bar of 2% and 22% for predicting no change", "least_change_taken_as_resolved": "4%"}, "mean coordination number": {"bar": "missed, with an error in a change of 13% (15% among films), against a bar of 10% and 69% for predicting no change", "least_change_taken_as_resolved": "17%"}}}, "density_g_per_cm3": {"mean": 2.436, "standard_error": 0.05, "cells": 6}, "youngs_modulus_gpa": {"mean": 63.291, "standard_error": 3.042, "cells": 6}, "refractive_index": {"mean": 1.623, "standard_error": 0.013, "cells": 4}, "static_dielectric_constant": {"mean": 5.387, "standard_error": 0.228, "cells": 4}, "tauc_gap_ev": {"mean": 4.955, "standard_error": 0.14, "cells": 4}, "mean_coordination": {"mean": 4.115, "standard_error": 0.018, "cells": 6}, "mean_bond_length_angstrom": {"mean": 1.676, "standard_error": 0.002, "cells": 6}, "formation_energy_ev_per_atom": {"mean": -3.027, "standard_error": 0.007, "cells": 6}, "reuss_lower_bound_on_youngs_modulus_gpa": 52.765, "neighbours": {"O": {"Si": {"number": 1.5, "median_distance_angstrom": 1.621}, "Ti": {"number": 0.558, "median_distance_angstrom": 1.822}}, "Si": {"O": {"number": 4.0, "median_distance_angstrom": 1.621}}, "Ti": {"O": {"number": 4.46, "median_distance_angstrom": 1.822}}}, "spectrum": {"note": "Near and below the gap it includes the defect states that so fast a quench leaves.", "photon_energy_ev": [4.0, 4.5, 5.0, 5.5, 6.0, 6.5, 7.0, 7.5, 8.0], "epsilon_2": [0.0, 0.004, 0.035, 0.31, 1.153, 1.544, 1.462, 1.493, 1.464]}, "notes_on_the_results": {"remarks": ["HSE06's highest filled and lowest empty levels at Γ, which may be a defect's, lie 3.57, 4.63, 4.45, 5.34 eV apart in the cells. It puts the six levels on each side of the gap 1.31 eV further apart, on average, than r²SCAN does.", "Tauc's line is fitted to the cells' mean r²SCAN spectrum of independent electrons, raised by that much, where α is 30,000 to 200,000 cm⁻¹. α first reaches 10,000 cm⁻¹ at 5.20 eV and 100,000 cm⁻¹ at 5.70 eV.", "The cells' own indices are 1.590, 1.646, 1.643, 1.612, and those cells' mean density is 2.486 g/cm³."]}, "run_times": ["melt and quench on the learned potential PET-MAD-S 1.6 (with VASP's single points, to correct its pressure), 6 runs (99 to 102 atoms): 5,282 to 10,999 s each on 4 vCPUs (AMD EPYC).", "r²SCAN+rVV10 relaxation in VASP, 6 runs (99 to 102 atoms): 369 to 978 s each on 16 vCPUs (AMD EPYC, Intel Xeon).", "r²SCAN response to a field in VASP, 4 runs (99 to 102 atoms): 988 to 2,212 s each on 16 vCPUs (AMD EPYC, Intel Xeon).", "r²SCAN response to a field in VASP (again, by damped steps, as the Born charges had missed their sum rule), 4 runs (99 to 102 atoms): 2,126 to 3,408 s each on 16 vCPUs (AMD EPYC, Intel Xeon).", "r²SCAN+rVV10 force constants in VASP, 4 runs (99 to 102 atoms): 567 to 910 s each on 16 vCPUs (AMD EPYC, Intel Xeon).", "r²SCAN+rVV10 elastic constants in VASP, 6 runs (99 to 102 atoms): 1,046 to 1,763 s each on 16 vCPUs (AMD EPYC).", "HSE06 levels in VASP, 4 runs (99 to 102 atoms): 152 to 212 s each on 16 vCPUs (AMD EPYC, Intel Xeon).", "r²SCAN optical spectrum in VASP, 4 runs (99 to 102 atoms): 659 to 1,747 s each on 16 vCPUs (AMD EPYC)."]}